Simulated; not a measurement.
{"material": "amorphous SiO₂/largely crystalline HfO₂ with an oxide layer of 50% Al and 50% Tc", "family": "dipole layers between amorphous silica and largely crystalline hafnia", "design": {"dopant": "Tc", "codopant": "Al", "share": 50}, "added_cations_1e14_per_cm2": {"Al": 3.63, "Tc": 3.63}, "method": "Learned potentials made this structure. NEP89 quenched the two films, and PET-MAD relaxed them, and then, with every mass set to 25 u, melted the middle of the stack at 5000 K, held it at 3200 K for 4.5 ps, cooled it to 1400 K in 9 ps and then to 100 K, and relaxed it. r²SCAN at 500 eV (PAW, Γ point, dipole correction) then relaxed it for up to 12 steps, towards 0.12 eV/Å. Atoms tagged 0 stayed where the potentials put them, and those tagged 2 moved as one body. The undoped stacks' and crystalline oxides' values were calculated beforehand in the DFT code, with the same PAW files. A threshold shift is the vacuum step of a blank, which is the same stack with a layer of HfO₂, less this stack's. In trials with Tc alone, no chain of bonds joined the silica to the hafnia in 8 of 11 cells. The shift of such a cell is that of two separate faces with the oxide between them, and not of a bonded gate stack.", "check_against_measurements": "This method missed its check: for six elements, differences between mean shifts were 0.32 V off, where 0.25 was allowed and predicting no change gives 0.44. That supports a large change's direction, and not its size. The other quantities are unchecked. Measured with Al alone, in other stacks: +40 mV for each 10¹⁴/cm² (Suarez-Segovia et al., IEEE Electron Device Letters), and +0.12 V for 0.56 nm of its oxide (Zheng et al., IEEE Transactions on Electron Devices, 2022). No measured shift was compared for Tc.", "limits": "There is no silicon channel, gate metal or fixed charge, and the layer was put at the interface by hand. The potentials have no explicit long-range electrostatics. PET-MAD's energies favour large dipoles more than r²SCAN's do, so it probably exaggerates differences between layers. The slab's free faces can set its gap. The melt's height is fixed by an assumed volume for each oxide, which the added thickness mostly repeats.", "note": "This is one small glass. Its step scatters from glass to glass by 0.6 to 1.2 V, depending on the layer, so only the mean of many is a prediction. A state's shares are as the DFT code divides it among the atoms, and another division would give other shares.", "zero_of_the_shifts": "The blank only adds HfO₂ to HfO₂, which should shift nothing, yet its vacuum step lies 0.26 ± 0.05 V from that of the stack with no layer, for an unknown cause. So the zero of these shifts is unsure by about that much, and those from the blank were mostly more negative than the measured ones.", "r2SCAN": {"vacuum_step_hafnia_less_silica_eV": -1.609, "slab_gap_eV": 1.333, "highest_filled_state_shares": {"Si": 0.0, "O": 0.96, "Hf": 0.03, "Al": 0.01, "Tc": 0.0}, "lowest_empty_state_shares": {"Si": 0.01, "O": 0.51, "Hf": 0.0, "Al": 0.01, "Tc": 0.48}, "threshold_shift_V": 0.003, "largest_force_left_eV_per_angstrom": 0.1, "dopants": {"Al": {"effective_coordination_number": 3.77, "oxygen_bond_angstrom": 1.748, "share_of_its_oxygens_on_Si": 0.53, "share_of_its_oxygens_on_Hf": 0.27}, "Tc": {"effective_coordination_number": 3.94, "oxygen_bond_angstrom": 1.713, "share_of_its_oxygens_on_Si": 0.06, "share_of_its_oxygens_on_Hf": 0.31}}, "Si_O_Si_bridges": 42, "oxygens_on_one_Si": 12, "O_O_bonds": 0}, "structure_from_the_learned_potentials": {"cell_angstrom": [10.5, 10.5, 31.0], "elements": "Si Si O O Si O O Si O Si Si Si O O O O Si Si O O O O Si O O O O O Si O Si O O O O O Si O Si O Si O O O O O O O O O Si O Si Si Si Si O Si O O O O O Si Si O O O O O O Si O Hf O Hf O O O O O O O O O Hf O Hf Hf O O O O O O Hf Hf O Hf Hf O O O O O O Hf Hf O Hf Hf Hf O O Hf O Hf O O Hf O Hf O O Hf Hf O Hf O O O O O O Hf O O O O Hf O Hf O O O Al O O O O Al O Al O Tc O O Tc O O O O Tc O O O O O O Tc O Al", "tags": "0110000100011010001011010101101001010110101110000001011100011110110101012221211111212112122112121111211222211121222122222222121122211122112211111111111111111111111111111111", "positions_angstrom": [[4.136, 7.156, 6.603], [7.616, 0.344, 11.711], [7.867, 1.819, 11.123], [8.192, 3.64, 8.921], [0.783, 10.255, 6.255], [3.46, 0.611, 9.287], [5.888, 6.121, 8.822], [4.046, 6.405, 11.882], [10.328, 5.417, 8.2], [1.398, 2.364, 6.748], [1.23, 7.497, 6.174], [6.884, 6.868, 13.275], [8.46, 9.63, 11.063], [1.045, 3.868, 6.324], [2.578, 2.84, 10.303], [9.166, 0.664, 9.12], [3.33, 0.616, 7.68], [4.938, 7.411, 9.218], [5.366, 6.415, 12.858], [4.761, 0.127, 7.14], [4.979, 2.046, 13.497], [7.902, 5.659, 13.811], [5.347, 4.935, 7.799], [3.4, 0.814, 11.837], [4.253, 4.158, 8.709], [7.748, 9.49, 16.262], [7.31, 9.97, 7.356], [1.227, 6.463, 10.23], [9.034, 8.097, 11.183], [4.71, 5.647, 6.484], [8.546, 3.182, 10.456], [0.608, 2.029, 8.129], [0.932, 1.259, 5.619], [1.087, 0.642, 10.376], [3.703, 7.352, 8.162], [3.904, 4.933, 11.24], [5.804, 9.42, 7.424], [5.079, 2.614, 10.866], [7.929, 4.438, 15.04], [8.168, 1.87, 6.974], [0.007, 1.497, 9.522], [9.794, 10.191, 6.851], [8.14, 0.126, 13.323], [6.005, 0.251, 11.802], [2.562, 6.829, 12.453], [0.265, 6.257, 5.731], [1.03, 7.616, 7.803], [5.348, 8.243, 6.356], [2.071, 10.156, 7.273], [5.714, 8.797, 8.928], [7.937, 3.423, 7.348], [10.116, 2.761, 10.426], [8.584, 0.428, 7.598], [2.599, 1.215, 10.503], [3.982, 3.67, 10.251], [1.026, 6.647, 11.857], [6.418, 3.913, 7.171], [10.377, 4.962, 6.638], [2.784, 7.264, 5.746], [4.418, 7.464, 10.719], [10.453, 7.927, 12.003], [8.347, 4.392, 11.447], [6.454, 3.891, 15.085], [0.256, 6.779, 8.968], [4.898, 1.454, 12.034], [7.776, 7.389, 11.994], [2.973, 2.084, 7.05], [9.426, 7.526, 9.673], [0.846, 8.879, 5.404], [0.288, 5.418, 12.563], [8.918, 4.305, 6.393], [0.469, 7.3, 20.699], [3.575, 0.36, 25.532], [10.194, 7.358, 24.069], [6.061, 2.109, 23.769], [8.83, 5.479, 21.367], [6.058, 5.608, 23.776], [10.32, 6.004, 20.016], [7.4, 3.963, 21.573], [9.974, 0.429, 21.681], [7.492, 0.335, 21.736], [8.374, 5.028, 16.454], [0.809, 9.107, 23.776], [2.774, 4.084, 17.96], [0.807, 5.609, 23.782], [3.442, 1.856, 18.011], [9.477, 1.047, 15.586], [2.282, 2.109, 25.161], [3.603, 9.23, 17.919], [8.823, 3.857, 25.537], [8.784, 2.114, 23.573], [3.836, 6.644, 17.987], [4.428, 2.531, 19.83], [3.537, 2.116, 23.577], [10.201, 0.413, 18.371], [10.194, 3.858, 24.066], [3.102, 2.323, 21.382], [6.84, 7.214, 17.705], [3.469, 5.616, 21.524], [8.514, 2.186, 21.492], [6.059, 9.108, 23.773], [2.398, 9.368, 19.701], [7.016, 2.058, 19.958], [3.535, 9.106, 23.58], [3.572, 3.858, 25.535], [8.781, 5.607, 23.58], [2.28, 5.607, 25.165], [3.482, 9.102, 21.414], [4.549, 7.426, 22.018], [8.613, 9.161, 21.417], [2.28, 9.107, 25.164], [0.966, 0.17, 20.191], [8.823, 0.361, 25.527], [8.822, 7.358, 25.539], [7.529, 9.107, 25.161], [9.852, 3.825, 22.006], [10.197, 0.359, 24.06], [6.382, 3.857, 25.586], [3.532, 5.607, 23.579], [7.531, 2.109, 25.157], [3.572, 7.357, 25.534], [4.947, 0.359, 24.062], [6.384, 0.36, 25.586], [1.132, 3.857, 25.592], [6.309, 7.33, 19.785], [7.529, 5.607, 25.164], [5.018, 5.734, 20.184], [5.965, 3.877, 20.149], [1.134, 0.359, 25.587], [1.132, 7.36, 25.596], [6.381, 7.359, 25.589], [0.315, 2.983, 17.23], [4.774, 0.22, 21.701], [7.358, 9.245, 19.761], [4.944, 3.858, 24.061], [8.783, 9.104, 23.578], [4.818, 8.723, 19.767], [0.729, 6.271, 15.49], [0.809, 2.11, 23.773], [4.944, 7.356, 24.063], [4.733, 3.848, 21.921], [6.051, 0.279, 20.117], [10.0, 7.312, 22.047], [1.98, 1.813, 19.634], [4.077, 5.282, 15.692], [5.378, 2.573, 15.067], [1.764, 8.149, 17.23], [2.213, 0.362, 21.774], [2.555, 0.273, 17.306], [7.674, 5.468, 19.456], [8.171, 6.016, 17.819], [9.587, 7.144, 17.592], [9.261, 4.706, 12.877], [4.832, 0.403, 18.461], [0.336, 7.603, 16.417], [9.655, 2.659, 19.772], [6.76, 7.794, 14.572], [9.713, 2.082, 18.115], [6.717, 1.259, 15.363], [10.384, 8.762, 20.181], [4.288, 2.556, 16.384], [4.86, 8.792, 16.509], [4.078, 5.058, 17.355], [5.588, 4.413, 17.997], [10.241, 8.8, 15.381], [9.066, 3.606, 14.244], [2.234, 4.072, 21.383], [8.16, 2.24, 17.488], [7.561, 7.29, 21.367], [8.088, 0.263, 15.114], [2.048, 7.197, 21.123], [6.416, 8.175, 16.233]]}, "structure_after_r2SCAN": {"cell_angstrom": [10.5, 10.5, 31.0], "elements": "Si Si O O Si O O Si O Si Si Si O O O O Si Si O O O O Si O O O O O Si O Si O O O O O Si O Si O Si O O O O O O O O O Si O Si Si Si Si O Si O O O O O Si Si O O O O O O Si O Hf O Hf O O O O O O O O O Hf O Hf Hf O O O O O O Hf Hf O Hf Hf O O O O O O Hf Hf O Hf Hf Hf O O Hf O Hf O O Hf O Hf O O Hf Hf O Hf O O O O O O Hf O O O O Hf O Hf O O O Al O O O O Al O Al O Tc O O Tc O O O O Tc O O O O O O Tc O Al", "tags": "0110000100011010001011010101101001010110101110000001011100011110110101012221211111212112122112121111211222211121222122222222121122211122112211111111111111111111111111111111", "positions_angstrom": [[4.136, 7.156, 6.603], [7.637, 0.431, 11.651], [7.833, 1.893, 11.049], [8.192, 3.64, 8.921], [0.783, 10.255, 6.255], [3.46, 0.611, 9.287], [5.888, 6.121, 8.822], [4.04, 6.418, 11.869], [10.328, 5.417, 8.2], [1.398, 2.364, 6.748], [1.23, 7.497, 6.174], [6.872, 7.016, 13.16], [8.55, 9.721, 11.12], [1.045, 3.868, 6.324], [2.578, 2.849, 10.306], [9.166, 0.664, 9.12], [3.33, 0.616, 7.68], [4.938, 7.411, 9.218], [5.381, 6.452, 12.807], [4.761, 0.127, 7.14], [5.136, 2.142, 13.413], [7.976, 5.9, 13.718], [5.347, 4.935, 7.799], [3.435, 0.857, 11.843], [4.253, 4.158, 8.709], [7.789, 9.798, 15.967], [7.31, 9.97, 7.356], [1.217, 6.455, 10.23], [9.053, 8.155, 11.139], [4.71, 5.647, 6.484], [8.575, 3.234, 10.443], [0.608, 2.029, 8.129], [0.932, 1.259, 5.619], [1.094, 0.654, 10.388], [3.703, 7.352, 8.162], [3.904, 4.934, 11.25], [5.804, 9.42, 7.424], [5.095, 2.625, 10.802], [7.897, 4.77, 15.01], [8.168, 1.87, 6.974], [0.011, 1.497, 9.521], [9.794, 10.191, 6.851], [8.196, 0.472, 13.268], [6.037, 0.266, 11.754], [2.565, 6.857, 12.44], [0.265, 6.257, 5.731], [1.03, 7.616, 7.803], [5.348, 8.243, 6.356], [2.071, 10.156, 7.273], [5.714, 8.797, 8.928], [7.937, 3.423, 7.348], [10.127, 2.765, 10.429], [8.584, 0.428, 7.598], [2.609, 1.226, 10.506], [3.977, 3.683, 10.242], [1.032, 6.661, 11.852], [6.418, 3.913, 7.171], [10.377, 4.962, 6.638], [2.784, 7.264, 5.746], [4.396, 7.474, 10.705], [10.441, 7.925, 11.991], [8.384, 4.432, 11.45], [6.393, 4.297, 14.961], [0.256, 6.779, 8.968], [4.943, 1.487, 11.985], [7.716, 7.492, 11.838], [2.973, 2.084, 7.05], [9.447, 7.582, 9.639], [0.846, 8.879, 5.404], [0.323, 5.431, 12.578], [8.918, 4.305, 6.393], [0.498, 7.917, 20.421], [3.615, 0.996, 25.255], [10.235, 7.994, 23.792], [6.101, 2.744, 23.492], [8.862, 6.092, 21.107], [6.099, 6.244, 23.499], [10.337, 6.629, 19.734], [7.422, 4.572, 21.321], [10.003, 1.087, 21.379], [7.522, 0.965, 21.458], [8.32, 5.51, 16.355], [0.85, 9.742, 23.499], [2.784, 4.706, 17.72], [0.848, 6.245, 23.505], [3.41, 2.466, 17.767], [9.597, 1.321, 15.556], [2.322, 2.745, 24.884], [3.618, 9.852, 17.659], [8.864, 4.493, 25.26], [8.825, 2.75, 23.296], [3.793, 7.31, 17.76], [4.437, 3.166, 19.556], [3.578, 2.751, 23.3], [10.126, 1.121, 18.273], [10.235, 4.494, 23.789], [3.132, 2.946, 21.122], [6.754, 7.76, 17.507], [3.473, 6.233, 21.258], [8.544, 2.823, 21.214], [6.1, 9.743, 23.496], [2.434, 9.957, 19.45], [7.047, 2.679, 19.67], [3.576, 9.742, 23.303], [3.613, 4.494, 25.258], [8.822, 6.243, 23.303], [2.321, 6.243, 24.888], [3.534, 9.735, 21.144], [4.639, 8.054, 21.708], [8.644, 9.791, 21.14], [2.321, 9.742, 24.887], [1.018, 0.772, 19.936], [8.864, 0.997, 25.25], [8.862, 7.994, 25.262], [7.57, 9.742, 24.884], [9.888, 4.452, 21.738], [10.238, 0.994, 23.783], [6.423, 4.493, 25.309], [3.572, 6.243, 23.302], [7.572, 2.745, 24.88], [3.612, 7.993, 25.257], [4.988, 0.995, 23.785], [6.425, 0.996, 25.31], [1.172, 4.492, 25.316], [6.281, 7.942, 19.631], [7.57, 6.243, 24.887], [4.99, 6.326, 19.891], [5.984, 4.49, 19.893], [1.175, 0.995, 25.31], [1.172, 7.996, 25.319], [6.422, 7.994, 25.312], [0.407, 3.548, 16.942], [4.81, 0.866, 21.424], [7.382, 9.848, 19.507], [4.984, 4.494, 23.784], [8.824, 9.74, 23.301], [4.853, 9.381, 19.499], [0.81, 6.636, 15.442], [0.85, 2.746, 23.496], [4.985, 7.992, 23.786], [4.764, 4.475, 21.652], [6.086, 0.896, 19.839], [10.041, 7.932, 21.769], [1.968, 2.456, 19.41], [4.056, 5.898, 15.465], [5.395, 2.924, 14.901], [1.706, 8.741, 17.001], [2.244, 0.963, 21.521], [2.504, 0.865, 17.107], [7.648, 6.093, 19.261], [8.122, 6.618, 17.624], [9.522, 7.74, 17.319], [9.267, 4.799, 12.879], [4.817, 1.03, 18.206], [0.346, 8.065, 16.18], [9.607, 3.529, 19.459], [6.7, 8.011, 14.403], [9.741, 2.791, 17.88], [6.842, 1.72, 15.378], [10.417, 9.383, 19.915], [4.207, 3.046, 16.098], [4.871, 9.427, 16.222], [4.053, 5.725, 17.13], [5.558, 5.032, 17.721], [10.299, 9.129, 14.986], [8.997, 3.806, 14.313], [2.258, 4.691, 21.141], [8.225, 2.922, 17.165], [7.593, 7.922, 21.149], [8.155, 0.696, 15.023], [2.073, 7.807, 20.865], [6.331, 8.605, 15.984]]}, "run_times": ["melt and quench of 2 cells with the learned potential PET-MAD, 64 runs (172 atoms): 3,551 to 6,414 s each on 4 vCPUs (AMD EPYC, Intel Xeon).", "r²SCAN relaxation, 128 runs (172 atoms): 168 to 1,793 s each on 16 vCPUs (AMD EPYC, Intel Xeon).", "HSE06 single point, 2 runs (172 atoms): 1,101 to 1,253 s each on 16 vCPUs (AMD EPYC, Intel Xeon)."]}